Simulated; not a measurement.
{"formula": "Zr5Mn4Fe", "space_group": "P4/mmm", "property": "magnetic moments under pressure", "method": {"name": "r²SCAN, from cells of slightly less and more volume with the shape and atoms relaxed, at 0 K", "program": "dft", "known_error": "In our tests of r²SCAN on three strongly magnetic metals, the net moment's fall with pressure was within 12% of the measured one in two of them, but three times too small in YFe₂, and in 29 crystals whose d ln m/d ln V was 1 or more, another meta-GGA found no magnetic order in half, and typically differed by a factor of two in the rest."}, "notes": ["r²SCAN can give V, Cr or Mn moments that are too large, or that the real metal lacks, and may then make it far too soft. In one test, on ten metals in which a third or more of the atoms were of those elements and had at least 1 μB, three bulk moduli were 24 to 43% below the measured ones, and the rest within 18%.", "The remaining notes are on the crystal's structure and ground state.", "r²SCAN puts the magnetic metals Cr, Fe and Co too low in energy beside many of their compounds, so one that has been made can seem unstable, most of all where that element is among its competing phases.", "r²SCAN can give a metal moments that are too large, or that the real one lacks, and can choose the wrong order.", "r²SCAN's large moments on Mn made several metals' volumes over 5% too large in our tests."], "caution": "The crystal's structure or ground state is in some doubt; see the notes after the results.", "structure": {"cell": {"a": 3.216, "c": 17.958}, "sites": [["Zr", "1a", 0, 0, 0], ["Zr", "2g", 0, 0, 0.2067], ["Zr", "2g", 0, 0, 0.4122], ["Mn", "2h", 0.5, 0.5, 0.1031], ["Mn", "2h", 0.5, 0.5, 0.3101], ["Fe", "1d", 0.5, 0.5, 0.5]], "relaxed_in": "r²SCAN", "starting_structure": "a guess, made by putting other elements into a known structure and scaling its cell"}, "values": {"log_moment_slope_with_log_volume": 1.01, "hydrostatic_bulk_modulus_GPa": 80.8}, "ground_state": {"method": "r²SCAN", "program": "dft", "energy_above_hull_meV_per_atom": 124, "magnetic_order": "ferrimagnetic", "kind_of_order_is_decided_in_this_method": false}, "notes_on_the_results": {"notes": ["With 2% less and more volume (steps of 0.02 in ln V), and the shape and atoms relaxed, in the same magnetic order, the pressure changes by +1.66 and −1.57 GPa, which is a bulk modulus of 80.8 GPa. Each 1% of volume changes a by 0.19% and c by 0.63%.", "The integral of the spin density's size, which is 2.19 μB per atom, changes by −2.04% when squeezed and by +1.99% when stretched, so d ln m/d ln V is 1.01. The net moment changes by −0.233 and +0.211 μB per formula unit.", "The remaining notes are on the crystal's structure and ground state.", "The magnetic order is undecided, since the lowest states are too close to rank with confidence."]}, "run_times": {"this_property": ["r²SCAN relaxation in a fixed cell, 7 runs (10 atoms, 484 k-points, spin-polarised): from 15 s (1 step) to 63 s (3 steps) on 16 vCPUs, summing to 4.1 min."]}}